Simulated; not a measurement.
{"formula": "Nb2O2(Se2O5)(SeO3)2", "space_group": "Pc", "property": "point defect", "of": {"defect": "W on Nb's site", "site": ["Nb", "2a", 0, 0.0043, 0]}, "method": {"name": "r²SCAN supercell at one k-point, searched from several starting structures in PBEsol, relaxed in VASP, given its energies by single points in our DFT code, corrected for its size, and set against HSE06's band edges", "program": "VASP 6.6.1 for the supercells' structures, with our DFT code for their energies, our DFT code for the band edges and the permittivity, and pydefect 0.10.1 for the correction", "known_error": "Twenty donors' levels were 0.15 eV from measured ones on average, but the seven deeper than 0.1 eV were 0.4 off and the worst 1.4; formation energies were 0.5 eV off for Schottky and Frenkel pairs, nearly all in halides, and a like calculation of neutral oxygen vacancies was 0.8 eV off. All those tests but the oxygen vacancies' had VASP's energies for the supercells, and not our DFT code's. The cells weren't relaxed again in our DFT code, which would usually change the energies only slightly. A capture's relaxation and emission peak are more sensitive to that."}, "notes": ["Where W has a partly filled d or f shell, its levels are less sure, since r²SCAN misplaces such a shell.", "Each charge's spin was chosen at a k-point that splits degenerate levels, and in PBEsol unless another came close there, so a higher one may be the true one. Only the nearest neighbours are listed, so longer bonds may be left out. In such a compound of Nb, HSE06's gap may be too wide as well as too narrow, and the levels' depths err with it. The edges' error also passes into the formation energies of charged states, and of those with a shallow or localised carrier.", "Spin–orbit coupling is left out, though it is strong in the 5d shell of W, so any level or spin that involves that shell is less sure.", "The remaining notes are on the crystal's structure and ground state.", "The gap in r²SCAN is typically 20 to 30% too narrow, by our tests."], "values": {"host_band_gap_eV": 3.71, "stable_charges": [1, -1], "transition_levels": [{"charges": "+1/-1", "above_valence_band_eV": 2.76, "below_conduction_band_eV": 0.96}], "formation_energy_with_fermi_level_at_valence_band_top_eV": {"+1": -1.28, "0": 1.71, "-1": 4.24}, "formation_energy_with_fermi_level_in_mid_gap_eV": 0.58, "growth_for_these_energies": {"favours_the_defect": "most", "chemical_potentials_from_elements_at_0_K_eV": {"W": -5.95, "Nb": -7.39}, "in_equilibrium_with": ["O₂ gas at 1000 K and 1 bar", "elemental Se", "solid WO₃ from the Materials Project"]}, "capture_of_a_carrier": {"charge_before": -1, "captures": "hole", "zero_phonon_line_eV": 2.52, "relaxation_energy_eV": 0.66, "mean_phonon_energy_meV": 79, "huang_rhys_factor": null, "classical_barrier_to_nonradiative_capture_eV": null, "emission_peak_if_radiative_eV": 1.86, "emission_width_at_300_K_eV": 0.56}}, "structure": {"cell": {"a": 11.461, "b": 6.724, "c": 7.59, "beta": 108.95}, "sites": [["Nb", "2a", 0, 0.0043, 0], ["Nb", "2a", 0.3496, 0.4932, 0.8893], ["Se", "2a", 0.0126, 0.4442, 0.7393], ["Se", "2a", 0.336, 0.0567, 0.1524], ["Se", "2a", 0.6613, 0.4824, 0.4333], ["Se", "2a", 0.6739, 0.0709, 0.7794], ["O", "2a", 0.0034, 0.0781, 0.2282], ["O", "2a", 0.011, 0.2871, 0.5592], ["O", "2a", 0.168, 0.4784, 0.8323], ["O", "2a", 0.1828, 0.0144, 0.0538], ["O", "2a", 0.3327, 0.2156, 0.3279], ["O", "2a", 0.3552, 0.4212, 0.6647], ["O", "2a", 0.3595, 0.2133, 0.9899], ["O", "2a", 0.5305, 0.4727, 0.5034], ["O", "2a", 0.5879, 0.0995, 0.3288], ["O", "2a", 0.6775, 0.246, 0.964], ["O", "2a", 0.7669, 0.4157, 0.626], ["O", "2a", 0.8205, 0.0212, 0.3891], ["O", "2a", 0.9921, 0.287, 0.9028]], "relaxed_in": "r²SCAN", "starting_structure": "a calculated one from the Materials Project"}, "ground_state": {"method": "r²SCAN", "program": "our DFT code", "energy_above_hull_meV_per_atom": 0, "magnetic_order": "none"}, "notes_on_the_results": {"notes": ["Charges from +1 to −1 were calculated, in a supercell of 76 atoms whose images lie 10.1 Å apart. There, at one mean-value k-point, away from Γ, VASP relaxed 13 defect structures with PBEsol, and then, with r²SCAN, the best at each charge that the defect held. A relaxation stops, often at its first step in the second functional, once it is predicted to gain under 4 meV more in the first or 8 meV in the second, and that gain is counted. One that runs out of steps may have up to 50 meV left. The size correction (after Kumagai and Oba) uses a static permittivity of 12.0 to 19.3 by axis. Of two sites it is on the one that is lowest at a charge of +1, by 0.05 eV in PBEsol. Its other charges were started only there, and on another site its levels may differ.", "Aligned by the mean electrostatic potential, HSE06's valence-band top lies 0.57 eV below r²SCAN's, and its conduction-band bottom 0.34 eV above r²SCAN's, whose gap is 2.80 eV with the supercell's settings. Unless it is said below, a deep level stays put while those edges move, so its depth changes by that edge's shift.", "The formation energies and levels are from single points in our DFT code with r²SCAN, at the same k-point, on the structures that VASP relaxed: the perfect cell's and the defect's at charges of +1, 0 and −1. The elements' energies are our DFT code's too, as the chemical potentials are. The structures, the spins, the orbitals that decide which states count and the relaxation that follows a capture are VASP's. So are r²SCAN's own gap and band edges above, and the energy by which the perfect crystal traps a carrier, which therefore compares only roughly with the energies here.", "The level (+1/−1) takes more than one electron at once (negative U), and there the charge 0 lies 0.23 eV higher.", "At a charge of +1, it has 6 O at 1.76 to 2.01 Å, where Nb had 6 O at 1.79 to 2.15 Å. At a charge of −1, it has 6 O at 1.72 to 2.13 Å, where Nb had 6 O at 1.79 to 2.15 Å, and one O atom has moved 0.9 Å off its site.", "At a charge of −1 the defect can capture a hole from the valence-band top, which frees 2.52 eV. The atoms then move, by 8.0 amu^½ Å in mass-weighted distance, and give 0.66 eV to phonons, so the emission peaks at 1.86 eV. Of that relaxation, 0.25 eV is the correction for the cell's size, mostly for the ions' polarisation beyond it. The motion and its forces are only those within the cell. By the forces that set off that motion, the phonons' mean energy is 79 meV. That makes the band 0.54 eV wide at half its height in the cold, and 0.56 eV at 300 K. The classical barrier to capture and the Huang–Rhys factor are too sensitive to the small forces that were left on the initial structure to be given. Any error in HSE06's gap passes into these energies. This capture is at the level (0/−1), 2.52 eV above the valence-band top and 1.19 eV below the conduction-band bottom. That isn't among the levels above, since the state at a charge of 0 misses being stable by 0.23 eV where it comes nearest. In that state, with one unpaired electron and 47% of the atoms' spin on one W, it has 6 O at 1.85 to 2.02 Å, where Nb had 6 O at 1.79 to 2.15 Å. Stiff modes rule the phonons' mean energy, and far softer ones the atoms' motion, so a Huang–Rhys factor made from that energy couldn't be trusted. This isn't the light of a transition within W's own d or f shells, which wasn't calculated. The hole is taken from its band's edge, though by this method it first traps itself in this crystal, by 0.61 eV, which would lower the zero-phonon line by as much. In our tests in GaN, this method's emission peaks were 0.15 to 0.9 eV too low.", "O₂ is taken as no richer than at 1000 K and 1 bar, and all else is at 0 K. With the Fermi level less than 1.28 eV above the valence-band top its energy is below zero, so it would form until it had pushed the Fermi level back."]}, "run_times": {"this_property": ["Our DFT code, r²SCAN single point (38 atoms, 18 k-points): 18 s on 4 vCPUs (AMD EPYC).", "Our DFT code, HSE06 single point with band energies (38 atoms, 18 k-points, bands at 1 k-point): 8.9 min on 16 vCPUs (Intel Xeon).", "Our DFT code, r²SCAN single point with band energies (38 atoms, 36 k-points, bands at 4 k-points): 10 s on 16 vCPUs (AMD EPYC).", "Our DFT code, r²SCAN DFPT Γ-point phonons, permittivity and Born charges with their ground state (38 atoms, 24 k-points, further k-points of its own for the field's response): 11 s on one H100 GPU.", "pydefect, finite-size charge corrections, 13 runs: 1 to 2 s each on 4 vCPUs, summing to 24 s.", "Our DFT code, r²SCAN single point, 4 runs (76 atoms, 1 k-point): from 26 s (charged cell) to 2.5 min (spin-polarised) on 4 vCPUs (Intel Xeon), summing to 5.0 min.", "Its runs, timed or not, include those on the perfect crystal, and any on an element, but not those behind its hull of competing phases."]}}